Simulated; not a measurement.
{"formula": "Sr4Hf3O10", "space_group": "I4/mmm", "property": "thermal expansion", "method": {"name": "harmonic phonons by finite displacements in r²SCAN", "program": "Our DFT code for the forces and phonopy 4.13 for the interpolation, with our own scripts for the force constants and sums", "known_error": "In our tests of r²SCAN, 11 of 136 crystals with a measured structure had an imaginary mode, and in 7 crystals whose lowest mode was at 20i to 73i cm⁻¹, VASP's lay within 9 cm⁻¹ of it."}, "notes": ["Wavevectors q are in the reciprocal axes of the conventional cell.", "The values leave out spin–orbit coupling.", "The remaining notes are on the crystal's structure and ground state.", "The gap in r²SCAN is typically 20 to 30% too narrow, by our tests."], "caution": "Some of these results are doubtful; see the notes after them.", "values": {"mean_linear_expansion_at_300_K_1e-6_per_K": null}, "structure": {"cell": {"a": 4.112, "c": 29.121}, "sites": [["Sr", "4e", 0, 0, 0.2957], ["Sr", "4e", 0, 0, 0.4303], ["Hf", "2a", 0, 0, 0], ["Hf", "4e", 0, 0, 0.1424], ["O", "4c", 0, 0.5, 0], ["O", "4e", 0, 0, 0.0708], ["O", "4e", 0, 0, 0.2132], ["O", "8g", 0, 0.5, 0.1409]], "relaxed_in": "r²SCAN", "starting_structure": "a calculated one from the Materials Cloud three-dimensional crystals database, as copied in the data set Massive Atomic Diversity"}, "ground_state": {"method": "r²SCAN", "program": "our DFT code", "energy_above_hull_meV_per_atom": 30, "magnetic_order": "none"}, "notes_on_the_results": {"notes": ["No expansion was calculated, since the quasi-harmonic approximation needs every phonon to be real.", "There are imaginary modes at 7 of the 10 wavevectors that were calculated. The lowest calculated mode is 167i cm⁻¹ at q = (1/2, 1/2, 1/2). It has 100% of its kinetic energy on O, and moves the atoms mostly perpendicular to c. O moves furthest. So the crystal would distort at 0 K, unless zero-point motion prevents it. Heat can make such a structure stable, which harmonic phonons can't show.", "The remaining notes are on the crystal's structure and ground state.", "Another structure of this formula, one from the Materials Project in space group Cmce, lies 20 meV per atom below the crystal."]}, "run_times": {"this_property": ["Our DFT code, r²SCAN single point (17 atoms, 128 k-points): 28 s on 4 vCPUs (AMD EPYC).", "Our DFT code, r²SCAN single point, 104 runs: from 15 s (17 atoms, 128 k-points) to 2.8 min (68 atoms, 32 k-points) on 16 vCPUs, summing to 1.8 h.", "Our DFT code, r²SCAN DFPT permittivity and Born charges with their ground state (17 atoms, 49 k-points, further k-points of its own for the field's response): 14 s on 16 vCPUs (AMD EPYC).", "phonopy, phonon spectrum and thermal properties from given force constants (17 atoms): 7 s on 4 vCPUs (AMD EPYC).", "phonopy, phonon density of states from given force constants (17 atoms): 4 s on 4 vCPUs (AMD EPYC).", "Together these used 30 vCPU-hours."]}}